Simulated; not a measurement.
{"material": "amorphous SiO₂/largely crystalline HfO₂ with an oxide layer of Be", "family": "dipole layers between amorphous silica and largely crystalline hafnia", "design": {"dopant": "Be", "codopant": null, "share": 50}, "added_cations_1e14_per_cm2": {"Be": 7.26}, "method": "Learned potentials made this structure. NEP89 quenched the two films, and PET-MAD relaxed them, and then, with every mass set to 25 u, melted the middle of the stack at 5000 K, held it at 3200 K for 4.5 ps, cooled it to 1400 K in 9 ps and then to 100 K, and relaxed it. r²SCAN at 500 eV (PAW, Γ point, dipole correction) then relaxed it for up to 12 steps, towards 0.12 eV/Å. Atoms tagged 0 stayed where the potentials put them, and those tagged 2 moved as one body. The undoped stacks' and crystalline oxides' values were calculated beforehand in the DFT code, with the same PAW files. A threshold shift is the vacuum step of a blank, which is the same stack with a layer of HfO₂, less this stack's.", "check_against_measurements": "This method missed its check: for six elements, differences between mean shifts were 0.32 V off, where 0.25 was allowed and predicting no change gives 0.44. That supports a large change's direction, and not its size. The other quantities are unchecked. No measured shift was compared for Be.", "limits": "There is no silicon channel, gate metal or fixed charge, and the layer was put at the interface by hand. The potentials have no explicit long-range electrostatics. PET-MAD's energies favour large dipoles more than r²SCAN's do, so it probably exaggerates differences between layers. The slab's free faces can set its gap. The melt's height is fixed by an assumed volume for each oxide, which the added thickness mostly repeats.", "note": "This is one small glass. Its step scatters from glass to glass by 0.6 to 1.2 V, depending on the layer, so only the mean of many is a prediction. A state's shares are as the DFT code divides it among the atoms, and another division would give other shares.", "zero_of_the_shifts": "The blank only adds HfO₂ to HfO₂, which should shift nothing, yet its vacuum step lies 0.26 ± 0.05 V from that of the stack with no layer, for an unknown cause. So the zero of these shifts is unsure by about that much, and those from the blank were mostly more negative than the measured ones.", "threshold_shift_of_all_cells_V": {"mean": 0.151, "standard_error": 0.078, "cells": 127, "mean_from_the_stack_with_no_layer": 0.411}, "r2SCAN": {"vacuum_step_hafnia_less_silica_eV": -1.324, "slab_gap_eV": 3.242, "highest_filled_state_shares": {"O": 0.91, "Si": 0.0, "Hf": 0.01, "Be": 0.08}, "lowest_empty_state_shares": {"O": 0.4, "Si": 0.0, "Hf": 0.6, "Be": 0.0}, "threshold_shift_V": -0.294, "largest_force_left_eV_per_angstrom": 0.086, "dopants": {"Be": {"effective_coordination_number": 3.08, "oxygen_bond_angstrom": 1.56, "share_of_its_oxygens_on_Si": 0.56, "share_of_its_oxygens_on_Hf": 0.44}}, "Si_O_Si_bridges": 39, "oxygens_on_one_Si": 18, "O_O_bonds": 0}, "structure_from_the_learned_potentials": {"cell_angstrom": [10.5, 10.5, 28.0], "elements": "O O O O O O Si Si O Si Si O Si Si O O O Si O O O O O Si O Si O O O O O O Si O O Si Si Si O Si O O O O Si O O O Si O O Si Si Si O Si O O O Si O Si O O O Si O O O Si O O O Hf O Hf O O Hf O O O O O Hf Hf O O O O O O Hf O Hf O O O O Hf O O O O O O Hf Hf Hf Hf O O Hf O O O Hf Hf O O O Hf O O O Hf Hf Hf O Hf O O O Hf Hf O O Hf O O O O O Hf Be Be Be O O Be O O Be Be O O Be O O Be", "tags": "0100101101011100000011111000011001011101100101010000111000100011111111112112211222121222121121121111222111121211222221222121222221211211121121111111111111111111", "positions_angstrom": [[6.141, 8.973, 7.704], [8.357, 4.858, 13.153], [9.391, 1.949, 9.464], [10.166, 5.298, 6.658], [0.951, 7.536, 10.183], [6.963, 2.756, 8.817], [8.37, 3.19, 9.537], [9.221, 10.446, 12.491], [1.742, 6.793, 5.886], [4.664, 8.721, 10.829], [8.683, 5.002, 7.264], [8.432, 0.814, 11.391], [6.793, 3.754, 18.028], [4.892, 6.851, 15.443], [5.403, 3.307, 6.859], [3.148, 7.397, 8.063], [1.824, 9.548, 8.387], [3.17, 6.574, 6.658], [3.683, 3.306, 8.837], [4.172, 9.455, 9.454], [7.273, 7.148, 10.195], [7.004, 1.923, 15.195], [8.808, 8.936, 11.903], [2.847, 3.516, 10.293], [4.701, 7.126, 10.5], [0.199, 6.823, 6.408], [8.494, 9.266, 6.98], [4.538, 7.1, 5.93], [6.724, 8.22, 5.409], [0.279, 0.367, 12.093], [10.433, 2.949, 12.674], [7.877, 6.436, 7.043], [0.592, 8.653, 8.974], [2.024, 4.953, 10.164], [10.077, 9.801, 9.458], [9.004, 0.442, 9.909], [2.94, 7.842, 13.1], [3.211, 1.501, 14.547], [7.638, 0.006, 9.218], [7.389, 8.156, 11.544], [2.063, 1.671, 13.407], [3.407, 5.007, 6.91], [8.854, 4.558, 8.838], [2.381, 6.587, 12.22], [5.357, 8.448, 6.347], [5.369, 3.384, 17.333], [4.016, 9.436, 6.689], [1.728, 2.346, 10.764], [8.147, 7.855, 6.198], [7.968, 3.675, 6.579], [6.979, 1.038, 6.871], [7.304, 10.127, 7.692], [1.047, 1.82, 12.169], [5.918, 6.164, 10.068], [2.973, 2.726, 15.619], [4.506, 4.257, 7.826], [0.11, 7.644, 7.81], [5.345, 5.358, 8.739], [0.123, 5.49, 11.932], [3.329, 9.028, 8.138], [9.567, 7.525, 5.43], [6.842, 2.643, 7.207], [8.362, 3.638, 11.114], [10.194, 9.188, 15.426], [4.582, 1.897, 13.731], [7.214, 4.269, 12.171], [3.908, 3.486, 11.475], [3.651, 8.901, 12.075], [6.219, 5.065, 11.208], [1.356, 6.173, 11.037], [1.776, 8.51, 13.913], [8.808, 0.295, 13.991], [10.335, 3.566, 22.589], [3.307, 9.551, 16.987], [1.552, 0.184, 17.083], [10.333, 10.256, 21.064], [5.084, 9.138, 20.776], [6.784, 5.191, 18.792], [4.898, 6.713, 18.462], [5.083, 6.416, 20.577], [5.084, 3.886, 20.767], [6.831, 3.567, 22.587], [3.21, 2.562, 18.432], [8.583, 9.141, 20.771], [5.042, 1.458, 18.523], [6.833, 5.005, 21.057], [10.336, 6.372, 22.529], [10.331, 1.123, 22.541], [6.824, 2.496, 19.077], [1.582, 9.136, 20.772], [10.208, 5.278, 18.833], [3.394, 5.239, 18.926], [1.582, 7.664, 22.161], [3.37, 0.079, 18.905], [3.338, 4.033, 17.034], [8.584, 3.891, 20.775], [6.643, 7.701, 18.443], [4.194, 5.856, 16.574], [10.468, 2.587, 18.081], [6.829, 9.314, 17.167], [5.091, 1.165, 20.58], [8.583, 6.418, 20.574], [3.33, 8.812, 22.591], [6.963, 0.045, 18.891], [1.742, 8.065, 16.905], [8.53, 0.428, 16.648], [8.039, 6.868, 14.556], [1.583, 2.417, 22.166], [8.704, 6.776, 18.453], [5.083, 7.665, 22.164], [10.005, 7.088, 14.024], [3.336, 0.065, 15.241], [10.336, 5.003, 21.058], [3.334, 6.369, 22.533], [1.588, 6.413, 20.575], [10.332, 8.813, 22.588], [3.333, 10.25, 21.063], [0.088, 9.236, 17.358], [6.833, 6.373, 22.532], [6.834, 8.814, 22.59], [8.584, 1.171, 20.58], [1.517, 1.45, 18.564], [1.585, 3.884, 20.771], [7.137, 7.276, 12.853], [3.335, 3.564, 22.588], [3.334, 5.002, 21.058], [8.582, 7.668, 22.159], [5.085, 2.419, 22.162], [3.336, 1.122, 22.532], [8.627, 1.477, 18.405], [1.579, 1.164, 20.583], [0.056, 7.74, 18.796], [8.685, 8.614, 17.657], [6.834, 10.256, 21.065], [10.064, 4.256, 16.677], [10.26, 0.143, 18.951], [1.532, 4.963, 17.053], [8.584, 2.418, 22.166], [5.176, 0.12, 17.097], [9.692, 2.624, 15.393], [6.838, 1.124, 22.54], [8.889, 5.967, 16.555], [0.252, 4.693, 14.659], [1.65, 6.572, 18.404], [6.104, 2.199, 14.127], [0.42, 8.257, 14.459], [4.75, 2.861, 12.496], [4.98, 8.169, 16.46], [3.395, 7.879, 18.68], [8.458, 1.6, 15.299], [6.284, 3.134, 12.812], [7.596, 8.706, 15.314], [0.124, 5.78, 13.576], [8.789, 9.804, 15.212], [6.148, 9.205, 11.293], [8.212, 3.413, 17.36], [10.358, 3.285, 14.219], [6.295, 6.138, 15.224], [4.039, 7.182, 14.138], [9.628, 4.242, 12.098]]}, "structure_after_r2SCAN": {"cell_angstrom": [10.5, 10.5, 28.0], "elements": "O O O O O O Si Si O Si Si O Si Si O O O Si O O O O O Si O Si O O O O O O Si O O Si Si Si O Si O O O O Si O O O Si O O Si Si Si O Si O O O Si O Si O O O Si O O O Si O O O Hf O Hf O O Hf O O O O O Hf Hf O O O O O O Hf O Hf O O O O Hf O O O O O O Hf Hf Hf Hf O O Hf O O O Hf Hf O O O Hf O O O Hf Hf Hf O Hf O O O Hf Hf O O Hf O O O O O Hf Be Be Be O O Be O O Be Be O O Be O O Be", "tags": "0100101101011100000011111000011001011101100101010000111000100011111111112112211222121222121121121111222111121211222221222121222221211211121121111111111111111111", "positions_angstrom": [[6.141, 8.973, 7.704], [8.374, 4.82, 13.133], [9.391, 1.949, 9.464], [10.166, 5.298, 6.658], [0.943, 7.528, 10.168], [6.963, 2.756, 8.817], [8.369, 3.186, 9.526], [9.244, 10.397, 12.433], [1.742, 6.793, 5.886], [4.674, 8.712, 10.815], [8.683, 5.002, 7.264], [8.43, 0.796, 11.383], [6.822, 3.622, 17.873], [4.937, 6.713, 15.301], [5.403, 3.307, 6.859], [3.148, 7.397, 8.063], [1.824, 9.548, 8.387], [3.17, 6.574, 6.658], [3.683, 3.306, 8.837], [4.172, 9.455, 9.454], [7.277, 7.156, 10.128], [7.044, 1.877, 15.047], [8.819, 8.902, 11.848], [2.833, 3.511, 10.265], [4.712, 7.12, 10.486], [0.199, 6.823, 6.408], [8.494, 9.266, 6.98], [4.538, 7.1, 5.93], [6.724, 8.22, 5.409], [0.293, 0.303, 11.995], [10.45, 2.88, 12.577], [7.877, 6.436, 7.043], [0.592, 8.653, 8.974], [1.989, 4.927, 10.082], [10.077, 9.801, 9.458], [9.006, 0.441, 9.9], [2.97, 7.758, 13.03], [3.234, 1.383, 14.426], [7.638, 0.006, 9.218], [7.397, 8.132, 11.496], [2.071, 1.578, 13.308], [3.407, 5.007, 6.91], [8.854, 4.558, 8.838], [2.381, 6.527, 12.142], [5.357, 8.448, 6.347], [5.395, 3.26, 17.185], [4.016, 9.436, 6.689], [1.749, 2.298, 10.686], [8.147, 7.855, 6.198], [7.968, 3.675, 6.579], [6.979, 1.038, 6.871], [7.304, 10.127, 7.692], [1.061, 1.756, 12.074], [5.93, 6.168, 10.047], [2.974, 2.571, 15.526], [4.506, 4.257, 7.826], [0.11, 7.644, 7.81], [5.345, 5.358, 8.739], [0.116, 5.43, 11.855], [3.329, 9.028, 8.138], [9.567, 7.525, 5.43], [6.842, 2.643, 7.207], [8.352, 3.613, 11.1], [10.217, 9.1, 15.319], [4.591, 1.824, 13.615], [7.217, 4.265, 12.148], [3.852, 3.545, 11.483], [3.642, 8.874, 12.043], [6.246, 5.07, 11.176], [1.337, 6.137, 10.973], [1.831, 8.4, 13.893], [8.85, 0.236, 13.935], [10.367, 3.438, 22.432], [3.337, 9.426, 16.833], [1.593, 0.046, 16.937], [10.365, 10.129, 20.906], [5.115, 9.01, 20.619], [6.814, 5.058, 18.638], [4.931, 6.582, 18.311], [5.115, 6.288, 20.42], [5.116, 3.759, 20.61], [6.863, 3.439, 22.429], [3.241, 2.438, 18.305], [8.615, 9.014, 20.614], [5.072, 1.333, 18.374], [6.865, 4.877, 20.9], [10.368, 6.245, 22.372], [10.363, 0.995, 22.383], [6.847, 2.373, 18.932], [1.614, 9.009, 20.615], [10.228, 5.142, 18.68], [3.435, 5.114, 18.776], [1.614, 7.536, 22.004], [3.4, -0.048, 18.752], [3.368, 3.908, 16.904], [8.616, 3.764, 20.618], [6.673, 7.571, 18.305], [4.218, 5.723, 16.412], [10.51, 2.462, 17.94], [6.858, 9.182, 17.033], [5.123, 1.038, 20.422], [8.615, 6.291, 20.417], [3.362, 8.685, 22.434], [6.993, -0.075, 18.743], [1.766, 7.927, 16.767], [8.54, 0.316, 16.514], [8.092, 6.755, 14.461], [1.615, 2.29, 22.008], [8.726, 6.655, 18.312], [5.114, 7.538, 22.006], [10.053, 7.0, 13.926], [3.381, -0.064, 15.085], [10.367, 4.875, 20.9], [3.366, 6.242, 22.376], [1.62, 6.286, 20.418], [10.363, 8.686, 22.431], [3.365, 10.123, 20.906], [0.121, 9.106, 17.241], [6.864, 6.245, 22.375], [6.866, 8.687, 22.432], [8.616, 1.043, 20.423], [1.555, 1.324, 18.409], [1.617, 3.757, 20.614], [7.16, 7.216, 12.777], [3.366, 3.436, 22.431], [3.366, 4.875, 20.901], [8.614, 7.541, 22.002], [5.117, 2.291, 22.005], [3.368, 0.994, 22.375], [8.657, 1.358, 18.264], [1.611, 1.036, 20.425], [0.086, 7.602, 18.663], [8.716, 8.494, 17.534], [6.865, 10.129, 20.907], [10.107, 4.14, 16.565], [10.296, 0.024, 18.801], [1.572, 4.833, 16.934], [8.616, 2.291, 22.009], [5.2, -0.012, 16.955], [9.751, 2.509, 15.271], [6.87, 0.996, 22.383], [8.924, 5.856, 16.416], [0.327, 4.599, 14.549], [1.684, 6.45, 18.254], [6.113, 2.142, 14.01], [0.455, 8.157, 14.382], [4.73, 2.868, 12.444], [5.022, 8.031, 16.309], [3.438, 7.755, 18.523], [8.488, 1.524, 15.13], [6.254, 3.148, 12.76], [7.638, 8.61, 15.193], [0.193, 5.703, 13.494], [8.813, 9.726, 15.142], [6.157, 9.189, 11.282], [8.256, 3.291, 17.238], [10.428, 3.191, 14.12], [6.344, 6.001, 15.1], [4.107, 7.051, 13.985], [9.634, 4.184, 12.055]]}, "run_times": ["melt and quench of 2 cells with the learned potential PET-MAD, 64 runs (160 atoms): 2,552 to 5,423 s each on 4 vCPUs (AMD EPYC, Intel Xeon).", "r²SCAN relaxation, 127 runs (160 atoms): 100 to 763 s each on 16 vCPUs (AMD EPYC, Intel Xeon).", "HSE06 single point, 4 runs (160 atoms): 381 to 795 s each on 16 vCPUs (AMD EPYC, Intel Xeon)."]}